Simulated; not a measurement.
{"formula": "ZrCuSi", "space_group": "Pnma", "property": "Bader charges", "method": {"name": "r²SCAN, with Bader's analysis of the density", "program": "our DFT code", "known_error": "In our tests on over 100 crystals, our DFT code's and VASP's mean charges of an element differed by 0.01 e in the median, and by about 0.3 e at most, in perchlorates, where our DFT code's match a calculation with all the electrons."}, "notes": ["A Bader charge is not an oxidation state: in a salt it's usually smaller, and in an alloy it also counts how the atoms share the space.", "Our own script averages the atoms' charges, and gives any maximum of the density on a bond between two like atoms of a non-metal or metalloid to those atoms.", "Electrons between the atoms, as in an electride, count as an atom's unless the density has a maximum there."], "values": {"mean_charges_e": {"Zr": 1.49, "Cu": -0.54, "Si": -0.95}, "mean_basin_volumes_Å3": {"Zr": 14.2, "Cu": 14.0, "Si": 18.1}}, "structure": {"cell": {"a": 6.509, "b": 3.928, "c": 7.24}, "sites": [["Zr", "4c", 0.0078, 0.25, 0.196], ["Cu", "4c", 0.1728, 0.25, 0.5775], ["Si", "4c", 0.2807, 0.25, 0.9014]], "relaxed_in": "r²SCAN", "starting_structure": "a calculated one from the Materials Project"}, "ground_state": {"method": "r²SCAN", "program": "our DFT code", "energy_above_hull_meV_per_atom": 0, "magnetic_order": "none"}, "run_times": {"this_property": ["Our DFT code, r²SCAN single point with Bader charges (12 atoms, 450 k-points): 25 s on 4 vCPUs (AMD EPYC)."]}}